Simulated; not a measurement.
{"series": "Metals through monolayer 1H-MoSe₂ with two neighbouring empty Se columns", "what_changes": "the metal", "about": "These values are gathered from the members' own records, and the series may have further members that aren't given here. A pair of members is compared in the methods that have both. The methods disagree on it if two put it in opposite orders, each by more than any stated margin, and it's otherwise too close to tell if one is within that margin. Signs are counted likewise. A percentage is null where the mean size is within the margin. Agreement between methods doesn't show that they're right.", "quantities": [{"quantity": "the barrier for one neutral atom to pass through, from where it lands on the upper face (0 where it falls into the opening; a low one can hide a deep trap, as it leaves out the energy to get away), in eV", "methods_and_checks": ["Plane-wave PAW DFT in our DFT code, on a neutral, free-standing sheet. r²SCAN+rVV10 (in TaS₂ and NbS₂, rev-vdW-DF2) relaxed the minima and paths, which the learned potential PET-MAD-S 1.6 proposed, and the other functionals are single points at its structures. The barriers are unchecked, as we found no measured one for a metal's passage through a known opening. Against related measurements, mostly on supported sheets or bulk crystals, r²SCAN+rVV10 missed two of our marks. Taking a top under the free atom's energy plus 0.3 eV as passable, it gave 4 of 5 reported outcomes (3 of them inferred with DFT's help), but not the only one that was blocked, Au at bilayer silica. For K on graphene it gave a binding 46% (0.46 eV) stronger, and a height just over 7% lower, than those on graphite, against marks of 25% and 7%. It met our marks on 6 bond lengths in graphene's holes (1.2% off on average; 4 are EXAFS fits of N-doped carbon powders) and on adatoms' sites and magnetism (5 of 6 right, but not Co's site). The search can miss a lower path or minimum. A second one, with other random starts and twice the effort, moved 5 of 58 random cases' barriers by over 0.1 eV: one down by 0.4 eV (53%), and four up by 8 to 14%. Another learned potential led DFT to a barrier over 0.1 eV lower in 2 of 27 (by 4 to 5%), and to such a deeper minimum in 1 of 28 (by 7% of its binding). Cells about twice as large moved 10 barriers by 0.05 eV on average (1.5% of their mean, but 45% of the smallest), and their binding energies by up to 7%, though the cases that depend most on the k-mesh weren't among them. In 4 cases VASP, on the same structures, differed by up to 0.02 eV in the barrier (at most 8%) and up to 0.13 eV in the binding energy (29% of that one)."], "members": [{"member": "Li", "note": "In r²SCAN+rVV10 the cell's moment is 1 μB at the upper landing and 3 at the top, so the barrier assumes that the spin changes freely on the way.", "r²SCAN+rVV10": 1.3, "HSE06+rVV10": 0.86, "rev-vdW-DF2": 1.41, "RPBE": 1.33}, {"member": "Na", "r²SCAN+rVV10": 2.06, "HSE06+rVV10": 1.59, "rev-vdW-DF2": 2.24, "RPBE": 2.26}, {"member": "Mg", "note": "In r²SCAN+rVV10 the cell's moment is 0 μB at the upper landing and 2 at the top, so the barrier assumes that the spin changes freely on the way. In r²SCAN+rVV10 the opening holds the atom 2.0 eV more tightly than the perfect sheet does, so getting away costs more than passing.", "r²SCAN+rVV10": 0.54, "HSE06+rVV10": 0.32, "rev-vdW-DF2": 0.74, "RPBE": 0.76}, {"member": "Al", "note": "From above the atom can stop at a height of 1.4 Å, but a way that never rises more than 0.1 eV above that leads on to a minimum that is 0.25 eV lower, in r²SCAN+rVV10 on the coarser k-mesh. So that minimum is taken as the landing. In r²SCAN+rVV10 the opening holds the atom 2.5 eV more tightly than the perfect sheet does, so getting away costs more than passing.", "r²SCAN+rVV10": 0.18, "HSE06+rVV10": 0.09, "rev-vdW-DF2": 0.17, "RPBE": 0.22}, {"member": "K", "r²SCAN+rVV10": 1.78, "HSE06+rVV10": 1.35, "rev-vdW-DF2": 1.71, "RPBE": 2.19}, {"member": "Ca", "note": "In r²SCAN+rVV10 the cell's moment is 0 μB at the upper landing and 2 at the top, so the barrier assumes that the spin changes freely on the way. In r²SCAN+rVV10 the opening holds the atom 3.3 eV more tightly than the perfect sheet does, so getting away costs more than passing.", "r²SCAN+rVV10": 1.24, "HSE06+rVV10": 0.98, "rev-vdW-DF2": 1.41, "RPBE": 1.36}, {"member": "Sc", "note": "A trap lies on the path, out of which the atom has to climb about 1.4 eV in r²SCAN+rVV10, more than the barrier from above. In r²SCAN+rVV10 the opening holds the atom 3.8 eV more tightly than the perfect sheet does, so getting away costs more than passing.", "HSE06+rVV10": 0.72, "rev-vdW-DF2": 0.87, "RPBE": 1.15}, {"member": "Ti", "note": "In r²SCAN+rVV10 the opening holds the atom 3.5 eV more tightly than the perfect sheet does, so getting away costs more than passing.", "r²SCAN+rVV10": 0.86, "HSE06+rVV10": 0.48, "RPBE": 0.98}, {"member": "V", "note": "In r²SCAN+rVV10 the opening holds the atom 2.9 eV more tightly than the perfect sheet does, so getting away costs more than passing.", "r²SCAN+rVV10": 0.74, "HSE06+rVV10": 0.6, "RPBE": 0.87}, {"member": "Cr", "note": "A negative barrier means that those single points put the top's structure under the landing's, so that they show no barrier at that structure. In r²SCAN+rVV10 the cell's moment is 4 μB at the upper landing and 2 at the top, so the barrier assumes that the spin changes freely on the way. In r²SCAN+rVV10 the opening holds the atom 2.1 eV more tightly than the perfect sheet does, so getting away costs more than passing.", "r²SCAN+rVV10": 0.24, "HSE06+rVV10": 0.36, "rev-vdW-DF2": -0.17, "RPBE": 0.07}, {"member": "Mn", "note": "A trap lies on the path, out of which the atom has to climb about 0.6 eV in r²SCAN+rVV10, more than the barrier from above. In r²SCAN+rVV10 the cell's moment is 3 μB at the upper landing and 5 at the top, so the barrier assumes that the spin changes freely on the way. In r²SCAN+rVV10 the opening holds the atom 2.8 eV more tightly than the perfect sheet does, so getting away costs more than passing. The highest band stopped early, with forces of up to 0.07 eV/Å, though its top had settled.", "r²SCAN+rVV10": 0.31, "HSE06+rVV10": 0.31, "rev-vdW-DF2": 0.37, "RPBE": 0.36}, {"member": "Fe", "note": "In r²SCAN+rVV10 the opening holds the atom 2.7 eV more tightly than the perfect sheet does, so getting away costs more than passing.", "r²SCAN+rVV10": 0.41, "HSE06+rVV10": 0.25, "rev-vdW-DF2": 0.43, "RPBE": 0.45}, {"member": "Co", "note": "In r²SCAN+rVV10 the cell's moment is 1 μB at the upper landing and 3 at the top, so the barrier assumes that the spin changes freely on the way. In r²SCAN+rVV10 the opening holds the atom 2.5 eV more tightly than the perfect sheet does, so getting away costs more than passing. The highest band stopped early, with forces of up to 0.08 eV/Å, though its top had settled.", "r²SCAN+rVV10": 1.12, "HSE06+rVV10": 1.12, "rev-vdW-DF2": 0.99, "RPBE": 0.95}, {"member": "Ni", "note": "In r²SCAN+rVV10 the opening holds the atom 1.6 eV more tightly than the perfect sheet does, so getting away costs more than passing.", "r²SCAN+rVV10": 0.46, "HSE06+rVV10": 0.48, "rev-vdW-DF2": 0.33, "RPBE": 0.42}, {"member": "Cu", "note": "In r²SCAN+rVV10 the opening holds the atom 2.0 eV more tightly than the perfect sheet does, so getting away costs more than passing.", "r²SCAN+rVV10": 1.31, "HSE06+rVV10": 1.46, "rev-vdW-DF2": 1.1, "RPBE": 1.33}, {"member": "Zn", "note": "In r²SCAN+rVV10 the cell's moment is 0 μB at the upper landing and 2 at the top, so the barrier assumes that the spin changes freely on the way. In r²SCAN+rVV10 the opening holds the atom 1.6 eV more tightly than the perfect sheet does, so getting away costs more than passing.", "r²SCAN+rVV10": 0.42, "HSE06+rVV10": 0.3, "rev-vdW-DF2": 0.57, "RPBE": 0.64}, {"member": "Ga", "note": "In r²SCAN+rVV10 the opening holds the atom 2.1 eV more tightly than the perfect sheet does, so getting away costs more than passing.", "r²SCAN+rVV10": 0.12, "HSE06+rVV10": 0.08, "rev-vdW-DF2": 0.15, "RPBE": 0.2}, {"member": "Sr", "note": "In r²SCAN+rVV10 the opening holds the atom 2.9 eV more tightly than the perfect sheet does, so getting away costs more than passing.", "r²SCAN+rVV10": 0.94, "HSE06+rVV10": 0.42, "RPBE": 1.19}, {"member": "Y", "note": "A trap lies on the path, out of which the atom has to climb about 0.9 eV in r²SCAN+rVV10, more than the barrier from above. The highest hop stays outside the sheet, on one face, so the crossing itself is easier than the barrier. In r²SCAN+rVV10 the opening holds the atom 4.1 eV more tightly than the perfect sheet does, so getting away costs more than passing.", "r²SCAN+rVV10": 0.74, "HSE06+rVV10": 0.73, "rev-vdW-DF2": 0.64, "RPBE": 0.64}, {"member": "Zr", "note": "In r²SCAN+rVV10 the opening holds the atom 4.4 eV more tightly than the perfect sheet does, so getting away costs more than passing.", "HSE06+rVV10": 0.5, "rev-vdW-DF2": 0.68, "RPBE": 0.82}, {"member": "Nb", "note": "A trap lies on the path, out of which the atom has to climb about 0.9 eV in r²SCAN+rVV10, more than the barrier from above. In r²SCAN+rVV10 the opening holds the atom 4.3 eV more tightly than the perfect sheet does, so getting away costs more than passing.", "r²SCAN+rVV10": 0.56, "HSE06+rVV10": 0.52, "rev-vdW-DF2": 0.47, "RPBE": 0.62}, {"member": "Mo", "note": "In r²SCAN+rVV10 the opening holds the atom 3.9 eV more tightly than the perfect sheet does, so getting away costs more than passing.", "r²SCAN+rVV10": 0.91, "HSE06+rVV10": 1.03, "rev-vdW-DF2": 0.79, "RPBE": 0.84}, {"member": "Ru", "note": "In r²SCAN+rVV10 the cell's moment is 0 μB at the upper landing and 2 at the top, so the barrier assumes that the spin changes freely on the way. In r²SCAN+rVV10 the opening holds the atom 3.3 eV more tightly than the perfect sheet does, so getting away costs more than passing.", "r²SCAN+rVV10": 0.58, "HSE06+rVV10": 0.8, "rev-vdW-DF2": 0.47, "RPBE": 0.44}, {"member": "Rh", "note": "In r²SCAN+rVV10 the opening holds the atom 2.7 eV more tightly than the perfect sheet does, so getting away costs more than passing.", "r²SCAN+rVV10": 0.36, "HSE06+rVV10": 0.32, "rev-vdW-DF2": 0.26, "RPBE": 0.36}, {"member": "Pd", "note": "In r²SCAN+rVV10 the opening holds the atom 1.7 eV more tightly than the perfect sheet does, so getting away costs more than passing.", "r²SCAN+rVV10": 0.26, "HSE06+rVV10": 0.22, "rev-vdW-DF2": 0.21, "RPBE": 0.33}, {"member": "Ag", "note": "In r²SCAN+rVV10 the opening holds the atom 1.8 eV more tightly than the perfect sheet does, so getting away costs more than passing.", "r²SCAN+rVV10": 1.07, "HSE06+rVV10": 0.76, "rev-vdW-DF2": 1.26, "RPBE": 1.01}, {"member": "Cd", "r²SCAN+rVV10": 0.95, "HSE06+rVV10": 1.06, "rev-vdW-DF2": 0.64, "RPBE": 0.2}, {"member": "In", "note": "In r²SCAN+rVV10 the opening holds the atom 1.5 eV more tightly than the perfect sheet does, so getting away costs more than passing.", "r²SCAN+rVV10": 0.62, "HSE06+rVV10": 0.36, "rev-vdW-DF2": 0.69, "RPBE": 1.08}, {"member": "Sn", "note": "In r²SCAN+rVV10 the opening holds the atom 2.6 eV more tightly than the perfect sheet does, so getting away costs more than passing.", "r²SCAN+rVV10": 1.44, "HSE06+rVV10": 1.32, "rev-vdW-DF2": 1.35, "RPBE": 1.53}, {"member": "Sb", "note": "In r²SCAN+rVV10 the opening holds the atom 3.1 eV more tightly than the perfect sheet does, so getting away costs more than passing.", "r²SCAN+rVV10": 1.36, "HSE06+rVV10": 0.89, "rev-vdW-DF2": 1.43, "RPBE": 1.77}, {"member": "Cs", "r²SCAN+rVV10": 2.92, "HSE06+rVV10": 2.24, "rev-vdW-DF2": 2.83, "RPBE": 3.51}, {"member": "Hf", "note": "In r²SCAN+rVV10 the opening holds the atom 4.9 eV more tightly than the perfect sheet does, so getting away costs more than passing.", "r²SCAN+rVV10": 0.97, "HSE06+rVV10": 0.68, "RPBE": 1.19}, {"member": "Ta", "note": "A trap lies on the path, out of which the atom has to climb about 0.8 eV in r²SCAN+rVV10, more than the barrier from above. In r²SCAN+rVV10 the opening holds the atom 5.2 eV more tightly than the perfect sheet does, so getting away costs more than passing.", "r²SCAN+rVV10": 0.44, "HSE06+rVV10": 0.37, "rev-vdW-DF2": 0.39, "RPBE": 0.52}, {"member": "W", "note": "A trap lies on the path, out of which the atom has to climb about 1.2 eV in r²SCAN+rVV10, more than the barrier from above. In r²SCAN+rVV10 the opening holds the atom 5.0 eV more tightly than the perfect sheet does, so getting away costs more than passing.", "r²SCAN+rVV10": 0.79, "HSE06+rVV10": 0.83, "rev-vdW-DF2": 0.84, "RPBE": 0.77}, {"member": "Re", "note": "The program couldn't confirm that the top is a first-order saddle.", "HSE06+rVV10": 0.72, "rev-vdW-DF2": 0.63, "RPBE": 0.72}, {"member": "Ir", "note": "In r²SCAN+rVV10 the opening holds the atom 3.7 eV more tightly than the perfect sheet does, so getting away costs more than passing.", "r²SCAN+rVV10": 0.58, "HSE06+rVV10": 0.64, "rev-vdW-DF2": 0.41, "RPBE": 0.56}, {"member": "Pt", "note": "In r²SCAN+rVV10 the opening holds the atom 2.7 eV more tightly than the perfect sheet does, so getting away costs more than passing.", "r²SCAN+rVV10": 0.23, "HSE06+rVV10": 0.26, "rev-vdW-DF2": 0.14, "RPBE": 0.28}, {"member": "Au", "note": "In r²SCAN+rVV10 the opening holds the atom 2.3 eV more tightly than the perfect sheet does, so getting away costs more than passing.", "r²SCAN+rVV10": 0.92, "HSE06+rVV10": 0.67, "rev-vdW-DF2": 0.84, "RPBE": 1.08}, {"member": "Pb", "note": "In r²SCAN+rVV10 the opening holds the atom 2.6 eV more tightly than the perfect sheet does, so getting away costs more than passing.", "r²SCAN+rVV10": 1.94, "HSE06+rVV10": 1.37, "rev-vdW-DF2": 1.93, "RPBE": 2.3}, {"member": "Bi", "note": "In r²SCAN+rVV10 the opening holds the atom 2.7 eV more tightly than the perfect sheet does, so getting away costs more than passing.", "r²SCAN+rVV10": 1.94, "HSE06+rVV10": 1.32, "rev-vdW-DF2": 2.04, "RPBE": 2.45}]}, {"quantity": "the atom's binding energy in the deepest minimum that was found at the opening with the sheet's atoms in their places, from the free atom (positive where it binds), in eV", "methods_and_checks": ["Plane-wave PAW DFT in our DFT code, on a neutral, free-standing sheet. r²SCAN+rVV10 (in TaS₂ and NbS₂, rev-vdW-DF2) relaxed the minima and paths, which the learned potential PET-MAD-S 1.6 proposed, and the other functionals are single points at its structures. The barriers are unchecked, as we found no measured one for a metal's passage through a known opening. Against related measurements, mostly on supported sheets or bulk crystals, r²SCAN+rVV10 missed two of our marks. Taking a top under the free atom's energy plus 0.3 eV as passable, it gave 4 of 5 reported outcomes (3 of them inferred with DFT's help), but not the only one that was blocked, Au at bilayer silica. For K on graphene it gave a binding 46% (0.46 eV) stronger, and a height just over 7% lower, than those on graphite, against marks of 25% and 7%. It met our marks on 6 bond lengths in graphene's holes (1.2% off on average; 4 are EXAFS fits of N-doped carbon powders) and on adatoms' sites and magnetism (5 of 6 right, but not Co's site). The search can miss a lower path or minimum. A second one, with other random starts and twice the effort, moved 5 of 58 random cases' barriers by over 0.1 eV: one down by 0.4 eV (53%), and four up by 8 to 14%. Another learned potential led DFT to a barrier over 0.1 eV lower in 2 of 27 (by 4 to 5%), and to such a deeper minimum in 1 of 28 (by 7% of its binding). Cells about twice as large moved 10 barriers by 0.05 eV on average (1.5% of their mean, but 45% of the smallest), and their binding energies by up to 7%, though the cases that depend most on the k-mesh weren't among them. In 4 cases VASP, on the same structures, differed by up to 0.02 eV in the barrier (at most 8%) and up to 0.13 eV in the binding energy (29% of that one)."], "members": [{"member": "Li", "r²SCAN+rVV10": 3.09, "HSE06+rVV10": 2.97, "RPBE": 2.66}, {"member": "Na", "r²SCAN+rVV10": 2.72, "HSE06+rVV10": 2.54, "rev-vdW-DF2": 2.48, "RPBE": 2.12}, {"member": "Mg", "r²SCAN+rVV10": 2.43, "HSE06+rVV10": 2.44, "rev-vdW-DF2": 2.06, "RPBE": 1.66}, {"member": "Al", "r²SCAN+rVV10": 3.92, "HSE06+rVV10": 4.25, "rev-vdW-DF2": 3.58, "RPBE": 3.06}, {"member": "K", "r²SCAN+rVV10": 3.08, "HSE06+rVV10": 3.2, "rev-vdW-DF2": 2.6, "RPBE": 2.25}, {"member": "Ca", "r²SCAN+rVV10": 4.77, "HSE06+rVV10": 4.53, "rev-vdW-DF2": 4.24, "RPBE": 3.58}, {"member": "Sc", "r²SCAN+rVV10": 5.85, "HSE06+rVV10": 5.75, "rev-vdW-DF2": 5.58, "RPBE": 4.82}, {"member": "Ti", "r²SCAN+rVV10": 5.48, "HSE06+rVV10": 5.36, "rev-vdW-DF2": 5.79, "RPBE": 4.98}, {"member": "V", "r²SCAN+rVV10": 4.85, "HSE06+rVV10": 4.59, "rev-vdW-DF2": 5.05, "RPBE": 4.24}, {"member": "Cr", "r²SCAN+rVV10": 3.24, "HSE06+rVV10": 3.11, "rev-vdW-DF2": 3.36, "RPBE": 2.62}, {"member": "Mn", "note": "The highest band stopped early, with forces of up to 0.07 eV/Å, though its top had settled.", "r²SCAN+rVV10": 3.69, "HSE06+rVV10": 3.4, "rev-vdW-DF2": 3.55, "RPBE": 2.91}, {"member": "Fe", "r²SCAN+rVV10": 4.4, "HSE06+rVV10": 3.71, "rev-vdW-DF2": 4.46, "RPBE": 3.62}, {"member": "Co", "note": "The highest band stopped early, with forces of up to 0.08 eV/Å, though its top had settled.", "r²SCAN+rVV10": 4.55, "HSE06+rVV10": 3.68, "rev-vdW-DF2": 4.69, "RPBE": 3.77}, {"member": "Ni", "r²SCAN+rVV10": 4.49, "HSE06+rVV10": 3.54, "rev-vdW-DF2": 4.64, "RPBE": 3.75}, {"member": "Cu", "r²SCAN+rVV10": 3.66, "HSE06+rVV10": 3.37, "rev-vdW-DF2": 3.02, "RPBE": 2.4}, {"member": "Zn", "r²SCAN+rVV10": 1.82, "HSE06+rVV10": 1.91, "rev-vdW-DF2": 1.31, "RPBE": 0.72}, {"member": "Ga", "r²SCAN+rVV10": 3.31, "HSE06+rVV10": 3.61, "rev-vdW-DF2": 2.97, "RPBE": 2.24}, {"member": "Sr", "r²SCAN+rVV10": 4.37, "HSE06+rVV10": 4.45, "rev-vdW-DF2": 3.48, "RPBE": 2.9}, {"member": "Y", "r²SCAN+rVV10": 6.3, "HSE06+rVV10": 6.52, "rev-vdW-DF2": 5.93, "RPBE": 5.09}, {"member": "Zr", "note": "In its deepest minimum the guest has taken the site of one Mo, which it has pushed 1.9 Å away. That minimum still counts, as that atom keeps at least half of its bonds.", "r²SCAN+rVV10": 6.75, "HSE06+rVV10": 7.37, "rev-vdW-DF2": 6.99, "RPBE": 5.99}, {"member": "Nb", "note": "In its deepest minimum the guest has taken the site of one Mo, which it has pushed 1.9 Å away. That minimum still counts, as that atom keeps at least half of its bonds.", "r²SCAN+rVV10": 6.52, "HSE06+rVV10": 6.8, "rev-vdW-DF2": 6.98, "RPBE": 5.86}, {"member": "Mo", "r²SCAN+rVV10": 4.83, "HSE06+rVV10": 4.81, "rev-vdW-DF2": 5.64, "RPBE": 4.46}, {"member": "Ru", "r²SCAN+rVV10": 5.77, "HSE06+rVV10": 5.23, "rev-vdW-DF2": 6.3, "RPBE": 5.09}, {"member": "Rh", "r²SCAN+rVV10": 5.42, "HSE06+rVV10": 4.99, "rev-vdW-DF2": 5.71, "RPBE": 4.52}, {"member": "Pd", "r²SCAN+rVV10": 4.17, "HSE06+rVV10": 3.56, "rev-vdW-DF2": 4.04, "RPBE": 3.07}, {"member": "Ag", "r²SCAN+rVV10": 2.62, "HSE06+rVV10": 2.51, "rev-vdW-DF2": 2.42, "RPBE": 1.58}, {"member": "Cd", "r²SCAN+rVV10": 1.19, "HSE06+rVV10": 1.3, "rev-vdW-DF2": 0.81, "RPBE": 0.07}, {"member": "In", "r²SCAN+rVV10": 2.74, "HSE06+rVV10": 3.01, "rev-vdW-DF2": 2.47, "RPBE": 1.88}, {"member": "Sn", "r²SCAN+rVV10": 3.77, "HSE06+rVV10": 3.98, "rev-vdW-DF2": 3.81, "RPBE": 2.94}, {"member": "Sb", "r²SCAN+rVV10": 3.4, "HSE06+rVV10": 3.78, "rev-vdW-DF2": 3.59, "RPBE": 2.64}, {"member": "Cs", "r²SCAN+rVV10": 3.31, "HSE06+rVV10": 3.47, "rev-vdW-DF2": 2.81, "RPBE": 2.36}, {"member": "Hf", "note": "In its deepest minimum the guest has taken the site of one Mo, which it has pushed 1.9 Å away. That minimum still counts, as that atom keeps at least half of its bonds.", "r²SCAN+rVV10": 7.18, "HSE06+rVV10": 7.53, "rev-vdW-DF2": 6.86, "RPBE": 5.98}, {"member": "Ta", "note": "In its deepest minimum the guest has taken the site of one Mo, which it has pushed 1.8 Å away. That minimum still counts, as that atom keeps at least half of its bonds.", "r²SCAN+rVV10": 7.72, "HSE06+rVV10": 7.88, "rev-vdW-DF2": 7.59, "RPBE": 6.64}, {"member": "W", "note": "In r²SCAN+rVV10 a minimum with an atom of the sheet out of its place lies 0.23 eV deeper. In its deepest minimum the guest has opened a bond of the sheet, and pushed one Mo 1.8 Å from its site. That minimum still counts, as each atom keeps at least half of its bonds.", "r²SCAN+rVV10": 6.58, "HSE06+rVV10": 6.64, "rev-vdW-DF2": 7.13, "RPBE": 5.87}, {"member": "Re", "note": "The program couldn't confirm that the top is a first-order saddle.", "r²SCAN+rVV10": 6.12, "HSE06+rVV10": 5.88, "rev-vdW-DF2": 6.31, "RPBE": 5.1}, {"member": "Ir", "r²SCAN+rVV10": 6.62, "HSE06+rVV10": 6.46, "rev-vdW-DF2": 6.78, "RPBE": 5.53}, {"member": "Pt", "r²SCAN+rVV10": 5.69, "HSE06+rVV10": 5.45, "rev-vdW-DF2": 5.54, "RPBE": 4.34}, {"member": "Au", "r²SCAN+rVV10": 3.37, "HSE06+rVV10": 3.23, "rev-vdW-DF2": 3.01, "RPBE": 1.91}, {"member": "Pb", "r²SCAN+rVV10": 3.62, "HSE06+rVV10": 3.86, "rev-vdW-DF2": 3.68, "RPBE": 2.77}, {"member": "Bi", "r²SCAN+rVV10": 2.99, "HSE06+rVV10": 3.44, "rev-vdW-DF2": 3.28, "RPBE": 2.28}]}]}